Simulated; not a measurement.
{"formula": "CsRbVSe3", "space_group": "C2/m", "property": "effective masses", "method": {"name": "r²SCAN+rVV10 without spin–orbit coupling or phonons, as the bare bands' conductivity masses, averaged over each edge's carriers at 300 K", "program": "The DFT code and BoltzTraP2 26.3.1"}, "notes": ["A carrier's mass is the harmonic mean over directions.", "The distance to the next band is the least at one k-point, among the states within 0.1 eV of the edge.", "The masses are averaged over magnetic domains.", "The moments are held in their order, which a real crystal may have lost at 300 K. Another order, even of nearly the same energy, can halve or double a heavy mass.", "Values are capped at 50 mₑ. A heavier mass is only rough, and the interpolation's noise can make it far too light.", "The remaining notes are on the crystal's structure and ground state.", "Without a U, the gap in r²SCAN+rVV10 of a compound with moments on an open d shell can be several times too narrow.", "r²SCAN+rVV10 can choose the wrong magnetic order, or give one to a crystal that really has none."], "caution": "Some of these results are doubtful; see the notes after them.", "values": {"electron_mass_mₑ": 4.1, "electron_masses_by_direction_mₑ": {"at 19° from the normal to the bc plane": 2.2, "at 19° from c": 6.0, "along b": 10}, "electron_density_of_states_mass_mₑ": 3.3, "effective_density_of_conduction_states_at_300_K_per_cm3": 1.5e+20, "distance_to_the_next_conduction_band_of_its_spin_eV": 0.03, "hole_mass_mₑ": 6.6, "hole_masses_by_direction_mₑ": {"along b": 2.4, "along c": 33, "normal to the bc plane": "over 50"}, "hole_density_of_states_mass_mₑ": 8.3, "effective_density_of_valence_states_at_300_K_per_cm3": 6e+20, "distance_to_the_next_valence_band_of_its_spin_eV": 0.0}, "structure": {"cell": {"a": 13.909, "b": 7.296, "c": 10.139, "beta": 126.08}, "sites": [["Cs", "4i", 0.2065, 0, 0.8219], ["Rb", "4i", 0.4159, 0, 0.6446], ["V", "4i", 0.1096, 0, 0.1704], ["Se", "4g", 0, 0.2538, 0], ["Se", "4i", 0.1099, 0, 0.3943], ["Se", "4i", 0.2975, 0, 0.2379]], "relaxed_in": "r²SCAN+rVV10", "starting_structure": "a calculated one from the Open Quantum Materials Database"}, "ground_state": {"method": "r²SCAN+rVV10", "program": "dft", "energy_above_hull_meV_per_atom": 9, "magnetic_order": "antiferromagnetic"}, "notes_on_the_results": {"notes": ["Holes: 2.40 mₑ along b, 33.2 along c and 150 normal to the bc plane, with a harmonic mean of 6.61. Their density-of-states mass, with all bands and valleys, is 8.32 mₑ. At the edge's own wavevector, the next band of its spin lies 0.18 eV lower. Among the states within 0.1 eV of the edge, that vertical distance falls to zero.", "The gap of these bands, 0.84 eV, is well under HSE06's, 2.25, but HSE06 can overstate the gaps of such compounds, so either may be the nearer.", "The magnetic cell is twice as large as the crystal's primitive cell. That folds the bands, so the next band can be the same one, brought from another wavevector.", "A check of the slopes at some points suggests that the interpolation makes the holes about 9% too heavy."], "on_the_method": {"known_error": "We have no test on magnets or on bands as narrow as its electrons' and holes', whose masses depend strongly on the functional, and whose real carriers often hop as small polarons."}}, "run_times": {"this_property": ["r²SCAN+rVV10 single point with band energies, 5 runs (24 atoms, 64 k-points, spin-polarised): from 2.6 min (bands at 37 k-points) to 9.0 min (bands at 320 k-points) on 16 vCPUs (Intel Xeon), summing to 29 min.", "BoltzTraP2, band interpolation and Boltzmann transport (24 atoms, 12 bands, 562 irreducible k-points): 6 s on 4 vCPUs (Intel Xeon).", "Together these used 7.7 vCPU-hours."]}}